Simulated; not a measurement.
{"formula": "CaSnV2O8", "space_group": "C2/m", "property": "orbital make-up of the electronic states", "method": {"name": "r²SCAN, with Löwdin's projections of the states", "program": "our DFT code", "known_error": "In our tests on 61 crystals, our DFT code and VASP agreed within 0.05 eV on a centre and 1 point on a share nine times in ten, but another choice of orbitals often changes a share by 10 to 60% of itself, and typically moves a centre by 0.1 eV, or by 0.3 for an early metal's d and 0.7 for a metal's p."}, "notes": ["Our DFT code projects the states on free atoms' orbitals, made orthogonal by Löwdin's method, and our own script averages over energy, so counts and shares are approximate.", "A shell's centre is the mean energy of the middle 80% of its filled states, over all its element's atoms, and its marks are the means around their 10% and 90% points. Its count includes its share of the bonds, so a formally empty shell has one too.", "What a shell has below the lowest energy that is counted, as in the 2s bands of N, O and F, is left out, so its count can be short.", "Energies are from the valence-band top, and states are counted down to −12 eV, or −17 for Sn 5s. A shell may have gaps between its marks, so its centre is a mean and needn't be a level. Weight in a distant band can pull a mark far out, and the centre too.", "The shares of the highest filled and the lowest empty state are means over any states that are degenerate with them. Those within 0.3 eV can differ, since a flatter band nearby can outweigh that state.", "The rest of the states lies in shells that aren't named, such as most elements' outer s, or in no orbital, as between the atoms. Most metals' empty p shells aren't projected on, so their neighbours' counts and shares take in part of that weight.", "The empty d shell of Ca is projected on for the shares, and not for the counts.", "The d shell of Ca is wide enough to take in part of the neighbours' states, so its weight in the filled states can be too high.", "These states are calculated without spin–orbit coupling, which would split Sn 5p.", "The remaining notes are on the crystal's structure and ground state.", "In our tests on thirteen oxides of pentavalent V, the gap in r²SCAN was from 13% narrower than the measured one to 30% wider, and more often wider."], "structure": {"cell": {"a": 8.543, "b": 5.712, "c": 6.95, "beta": 90}, "sites": [["Ca", "2a", 0, 0, 0], ["Sn", "2c", 0, 0, 0.5], ["V", "4i", 0.3629, 0, 0.7299], ["O", "4i", 0.2358, 0, 0.5437], ["O", "4i", 0.2708, 0, 0.936], ["O", "8j", 0.0236, 0.2418, 0.2816]], "relaxed_in": "r²SCAN", "starting_structure": "a calculated one from the Open Quantum Materials Database"}, "values": {"filled_shells": {"Sn 5s": {"electrons_per_atom": 0.6, "centre_eV": -6.38, "lower_mark_eV": -6.4, "upper_mark_eV": -5.3}, "Sn 5p": {"electrons_per_atom": 0.8, "centre_eV": -4.08, "lower_mark_eV": -4.5, "upper_mark_eV": -2.1}, "V 3d": {"electrons_per_atom": 2.9, "centre_eV": -2.93, "lower_mark_eV": -4.4, "upper_mark_eV": -1.7}, "O 2p": {"electrons_per_atom": 4.9, "centre_eV": -1.98, "lower_mark_eV": -4.1, "upper_mark_eV": -0.6}}, "shares_within_0.3_eV_of_the_valence_band_top_percent": {"O 2p": 97, "V 3d": 1, "Ca 3d": 1, "the rest": 1}, "shares_within_0.3_eV_of_the_conduction_band_bottom_percent": {"V 3d": 62, "O 2p": 19, "Sn 5s": 11, "Sn 5p": 1, "Ca 3d": 1, "the rest": 6}, "shares_of_the_highest_filled_state_percent": {"O 2p": 98, "V 3d": 1, "the rest": 1}, "shares_of_the_lowest_empty_state_percent": {"V 3d": 63, "O 2p": 17, "Sn 5s": 12, "Sn 5p": 2, "the rest": 6}}, "ground_state": {"method": "r²SCAN", "program": "our DFT code", "energy_above_hull_meV_per_atom": 2, "magnetic_order": "none"}, "run_times": {"this_property": ["Our DFT code, r²SCAN single point with density of states, 2 runs (12 atoms, 144 k-points, 1,152-point k-mesh for the density of states): 19 to 20 s each on 16 vCPUs (AMD EPYC).", "Of these, the runs added for the analysis of the shells (methods run: r²SCAN) used 5.3 vCPU-minutes.", "Of these, the runs added for the analysis of the band edges (methods run: r²SCAN) used 5.1 vCPU-minutes.", "A calculation may also rest on runs that weren't added for it."]}}